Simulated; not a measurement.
{"formula": "YNiRu2C", "space_group": "P4/mmm", "property": "magnetic moments under pressure", "method": {"name": "r²SCAN, from cells of slightly less and more volume with the shape and atoms relaxed, at 0 K", "program": "dft", "known_error": "In our tests of r²SCAN on three strongly magnetic metals, the net moment's fall with pressure was within 12% of the measured one in two of them, but three times too small in YFe₂, and in 29 crystals whose d ln m/d ln V was 1 or more, another meta-GGA found no magnetic order in half, and typically differed by a factor of two in the rest."}, "notes": ["The remaining notes are on the crystal's structure and ground state.", "r²SCAN can give a metal moments that are too large, or that the real one lacks, and can choose the wrong order."], "structure": {"cell": {"a": 4.153, "c": 3.929}, "sites": [["Y", "1a", 0, 0, 0], ["Ni", "1c", 0.5, 0.5, 0], ["Ru", "2e", 0, 0.5, 0.5], ["C", "1d", 0.5, 0.5, 0.5]], "relaxed_in": "r²SCAN", "starting_structure": "a calculated one from the Alexandria database"}, "values": {"log_moment_slope_with_log_volume": 1.58, "hydrostatic_bulk_modulus_GPa": 205}, "ground_state": {"method": "r²SCAN", "program": "dft", "energy_above_hull_meV_per_atom": 72, "magnetic_order": "ferromagnetic"}, "notes_on_the_results": {"notes": ["With 2% less and more volume (steps of 0.02 in ln V), and the shape and atoms relaxed, in the same magnetic order, the pressure changes by +4.30 and −3.92 GPa, which is a bulk modulus of 205 GPa. Each 1% of volume changes a by 0.28% and c by 0.44%.", "The integral of the spin density's size, which is 0.29 μB per atom, changes by −2.99% when squeezed and by +3.34% when stretched, so d ln m/d ln V is 1.58. The net moment changes by −0.024 and +0.027 μB per formula unit."]}, "run_times": {"this_property": ["r²SCAN relaxation in a fixed cell, 5 runs (5 atoms, 1,296 k-points, spin-polarised, 1 step): 5 to 8 s each on 16 vCPUs (AMD EPYC), summing to 33 s."]}}